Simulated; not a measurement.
{"fragment": "IrO(chd)", "formula": "IrC6H8O", "abbreviations": {"chd": "1,3-cyclohexadiene, C6H8"}, "face": "Ir(100)", "about": "Part of a network of reactions for the thermal atomic layer deposition of Ir on itself. The slab was cut from the crystal at rev-vdW-DF2's lattice (a = 3.859 Å), and is 7.7 Å thick, with its lowest 60% of atoms held. In rev-vdW-DF2 its surface energy is 22% above that of the lowest face that was tried, (111). In rev-vdW-DF2's tests of this slab with Cl, CO and an adatom, a finer k-mesh than the energies' moved an energy of adsorption by up to 0.009 eV (0.5%), a wider cell (where the site was the same) by 0.02 eV (0.9%), and more held layers by 0.06 eV (3.3%), where the percentages are of those energies' mean size. This face is as it was cut. A real clean Ir(100) takes on a denser, nearly hexagonal top layer, which many adsorbates undo, and which wasn't calculated.", "method": "Plane-wave PAW DFT. rev-vdW-DF2 made the structures and vibrations, from starts that learned potentials proposed, and r²SCAN+rVV10, optB88-vdW and RPBE are single points on those structures. optB88-vdW is close kin to rev-vdW-DF2, so their agreement shows little, and RPBE has no dispersion, so it binds large fragments too weakly. A star marks what is adsorbed. Each fragment is alone in its cell on a clean face, where a film that grows is crowded and rough. Energies are electronic, with no zero-point energy unless they say so. The slab is Ir80, with its lowest 48 atoms held, in a cell of 1.19 nm² by 27.5 Å, with a dipole correction. Its k-mesh is 2×2 shifted for structures and 3×3 shifted for energies, which are extrapolated from a Gaussian smearing of 0.2 eV. Each energy had a search for lower electronic states. rev-vdW-DF2's also tested for a magnet, and the other methods have spin only where it found one. Free molecules and solids were relaxed in rev-vdW-DF2 too, in cells and meshes of their own, and each method has one cutoff for them and the slab. Atoms count as bonded within 1.22 times the sum of their covalent radii plus 0.1 Å, and hollows of different stacking aren't told apart. Wavenumbers are with the slab held still, so by the reduced mass the stretch of a bond to one of its atoms is too low, by up to about half where that atom is much the lighter.", "search": "The learned potential PET-MAD relaxed 112 starts, which were made by docking it at random sites. It then tried 96 changes to the lowest. Another learned potential relaxed 144 more starts. DFT relaxed 6 of the proposed structures. Its state came from none of those searches' starts, but from a second search or a saddle's descent.", "known_errors": ["Against 9 binding energies of H, O and small molecules on Ru, Rh and Ir, derived from measurements, the mean absolute error was 0.33 eV (29% of the mean size) in rev-vdW-DF2, 0.49 (43%) in r²SCAN+rVV10, 0.33 (29%) in optB88-vdW and 0.29 (25%) in RPBE. In rev-vdW-DF2, all of them were too strong. RPBE's error is mostly that of NH₃ and two alkanes, which it binds too weakly or not at all. In rev-vdW-DF2, 7 differences between them of over 0.2 eV (0.61 on average) were 25% off, and 100% had the right sign. So rev-vdW-DF2 missed our pass mark (0.2 eV and 25%, with differences under 50% off and 85% right in sign). Trends between faces are barely tested. No measured case had a halogen, a precursor or a large ligand, or was on Mo or a compound.", "In all 26 whole reactions that were checked against tabulated enthalpies (of metal halides, carbonyls and RuO₄), all four methods put the way from the gaseous precursor to the film too far uphill, by a mean 1.6 to 1.9 eV a molecule (47% to 57% of the mean size). Their spread doesn't show this error, and how it's shared among the steps is unknown.", "A random 75 early fragments were searched again, about three times as hard and from another seed. In rev-vdW-DF2 that found a state over 0.1 eV lower (3% of a mean formation energy) in 6 of them, by at most 0.8 eV. The larger ones among them had had about 50 to 65 starts on PET-MAD, where later ones have 112."], "first_starts_that_became_something_else_on_PET-MAD": {"IrHO(cyclo[CH2CHCHCHCHCH])*": 1, "IrO(cyclo[CCH2CH2CHCHCH])* + H*": 1, "Ir(cyclo[CH2CH2CHCHCHOCH])*": 1, "Ir(chd)* + O*": 1, "others": 2}, "formation_energy_eV": {"reaction": "Ir(solid) + 6 CH4(g) + H2O(g) → IrO(chd)* + 9 H2(g)", "rev-vdW-DF2": 5.02, "r²SCAN+rVV10": 5.51, "optB88-vdW": 4.95, "RPBE": 7.41, "range": "2.46 eV, 43% of their mean size (0.56 eV without RPBE)", "signs": "agree"}, "in_rev-vdW-DF2": {"bonded": "Ir to 4 Ir; C to 1 Ir (×2); O to 1 Ir", "bonds_to_the_slab_Å": {"Ir1–Ir(s)": [2.52, 2.65, 2.68, 2.8], "C4–Ir(s)": [2.18], "C6–Ir(s)": [2.16], "O16–Ir(s)": [1.97]}, "own_bonds_Å": {"Ir1–C2": 2.15, "C2–C4": 1.48, "C4–C6": 1.5, "C6–C8": 1.53, "C8–C11": 1.53, "Ir1–C14": 2.17, "C2–C14": 1.43, "C11–C14": 1.52, "Ir1–O16": 1.88}, "bader_charge_e": -0.35, "bader_charges_e": {"Ir1": 0.47, "C2": -0.11, "C4": -0.09, "C6": -0.1, "C8": 0.05, "C11": 0.04, "C14": -0.09, "O16": -0.73}, "work_function_eV": {"clean": 5.81, "with_it": 4.83}, "d_band_centre_of_the_bonded_atoms_when_clean_eV": -2.02, "largest_move_of_a_slab_atom_Å": 0.2, "wavenumbers_cm-1": "66 75 105 113 126 143 178 216 256 360 398 404 454 508 514 556 623 690 780 807 837 875 897 924 928 973 1018 1056 1088 1118 1152 1177 1251 1265 1294 1311 1334 1381 1406 1413 2785 2849 2876 2899 2971 2974 3013 3034", "poses_and_their_eV_above_it_on_the_structures_mesh": [["Ir to 4 Ir; C to 1 Ir (×2); O to 1 Ir", 0.0], ["Ir to 4 Ir; C to 1 Ir; O to 1 Ir", 0.29], ["Ir to 4 Ir; O to 2 Ir", 0.3], ["Ir to 4 Ir; O to 2 Ir", 0.32]], "structure_Å": "Ir1 0.00 0.00 1.83; C2 -1.47 -1.05 2.99; H3 -2.05 -0.27 3.49; C4 -2.22 -1.98 2.12; H5 -3.31 -1.81 2.17; C6 -1.87 -3.44 2.14; H7 -2.78 -4.04 2.33; C8 -0.79 -3.82 3.14; H9 -0.39 -4.83 2.92; H10 -1.29 -3.89 4.13; C11 0.36 -2.81 3.25; H12 0.98 -2.88 2.34; H13 1.02 -3.09 4.08; C14 -0.17 -1.40 3.47; H15 0.20 -0.88 4.36; O16 1.19 1.43 2.10; Ir(s) -1.62 -1.30 0.13; Ir(s) -1.57 1.48 0.05; Ir(s) 1.21 -1.30 0.04; Ir(s) 1.26 1.60 0.14; Ir(s) -1.56 -3.97 0.07"}, "run_times": ["a search for a fragment's poses with the learned potential PET-MAD (96 atoms): 780 s on 16 vCPUs (Intel Xeon).", "relaxations with a learned potential, and not DFT (96 atoms): 12 s on one shared H100.", "rev-vdW-DF2 relaxation of a slab, 7 runs (80 to 96 atoms): 58 to 827 s each on 16 vCPUs (AMD EPYC, Intel Xeon).", "rev-vdW-DF2 single point on a slab, with a search for lower electronic states, 3 runs (80 to 96 atoms): 70 to 712 s each on 16 vCPUs (AMD EPYC, Intel Xeon).", "r²SCAN+rVV10 single point on a slab, with a search for lower electronic states, 2 runs (80 to 96 atoms): 261 to 582 s each on 16 vCPUs (AMD EPYC, Intel Xeon).", "optB88-vdW single point on a slab, with a search for lower electronic states, 2 runs (80 to 96 atoms): 65 to 76 s each on 16 vCPUs (AMD EPYC).", "RPBE single point on a slab, with a search for lower electronic states, 2 runs (80 to 96 atoms): 49 to 82 s each on 16 vCPUs (AMD EPYC).", "rev-vdW-DF2 force constants of an adsorbate by finite differences in the DFT code, 3 runs (96 atoms): 743 to 1,483 s each on 16 vCPUs (AMD EPYC, Intel Xeon)."]}